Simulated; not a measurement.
{"formula": "Ti3N2", "space_group": "R-3c", "property": "relaxed structure and formation energy", "method": {"name": "r²SCAN", "program": "dft", "known_error": "On compounds other than oxides and halides in our tests, it missed measured formation enthalpies by 0.06 eV per atom and volumes by 1.6% on average. Its competing phases and elements may have used any of our builds. Put on one zero, their energies agreed within 0.13 meV per atom in nine of ten, but about one magnetic run in fifty ended in another state."}, "notes": ["A learned potential took the relaxation's first steps, and DFT finished it. No distortion of lower symmetry was looked for, except any that an order of spins or orbitals brings, so the crystal may be unstable against one.", "The hull is built from a list of measured and predicted phases of these elements, in the same method. Most of those were relaxed by a learned potential and then loosely by DFT, which in a few left the potential's cell as it was.", "In our tests the cohesive energies of 22 transition metals missed by 0.4 eV per atom on average, and a compound carries its elements' errors in proportion.", "The states at the Fermi level are averaged over about 0.1 eV.", "The formation energy is relative to ω-Ti (lower in r²SCAN than its usual form) and N₂ molecules.", "The relaxed crystal is itself among the listed phases, one from the Materials Project."], "values": {"formation_energy_eV_per_atom": -1.621, "energy_above_hull_meV_per_atom": 55, "cohesive_energy_eV_per_atom": 6.35, "band_gap_eV": 0.0, "states_at_fermi_level_per_eV_per_atom": 0.39, "unenhanced_sommerfeld_coefficient_mJ_per_K2_per_mol_of_atoms": 0.93, "density_g_per_cm3": 5.12, "volume_Å3_per_atom": 11.12, "magnetic_order": "none", "dimensions_of_bonding": 3, "is_polar": false, "nearest_neighbours_Å": {"Ti–N": 2.07}, "neighbours": {"Ti": "4 N (2 at 2.07 and 2 at 2.12 Å) and 12 Ti at 2.90 to 3.03 Å", "N": "6 Ti (3 at 2.07 and 3 at 2.12 Å)"}, "lowest_mixture_of_other_formulas": [{"formula": "Ti6N5", "space_group": "C2/m", "share_of_atoms": 0.55, "formation_energy_eV_per_atom": -1.854, "structure_is_from": "Alexandria"}, {"formula": "Ti2N", "space_group": "P4_2/mnm", "share_of_atoms": 0.45, "formation_energy_eV_per_atom": -1.458, "structure_is_from": "the Materials Project"}], "energy_above_that_mixture_meV_per_atom": 55}, "structure": {"cell": {"a": 5.17, "c": 14.413}, "sites": [["Ti", "18e", 0.3233, 0, 0.25], ["N", "12c", 0, 0, 0.1595]], "relaxed_in": "r²SCAN", "before_relaxation": {"source": "a calculated one from the Materials Project", "space_group": "R-3c", "cell": {"a": 5.182, "c": 14.431}, "sites": [["Ti", "18e", 0.3234, 0, 0.25], ["N", "12c", 0, 0, 0.1594]]}}, "notes_on_the_results": {"notes": ["Through its 4 N, Ti shares edges with 4 Ti, and corners with 12 Ti (Ti–N–Ti 90 to 174°).", "Another structure of this formula, one built by analogy with a form of Hf₃N₂, in space group R-3m, lies 45 meV per atom below the crystal. That structure has a formation energy of −1.665 eV per atom and 11.2 Å³ per atom, and is listed with 5 atoms in its primitive cell. On its own mesh of k-points, that structure's gap is zero in r²SCAN.", "No lower state came from starting with parallel spins."]}, "run_times": {"relaxation_and_ground_state": ["r²SCAN single point, 5 runs (10 atoms): from 7 s (7×7×7 k-mesh, light settings) to 16 s (800 k-points) on 4 vCPUs (AMD EPYC), summing to 52 s.", "r²SCAN relaxation (10 atoms, 7×7×7 k-mesh, 5 steps): 4 s on 16 vCPUs (AMD EPYC).", "r²SCAN single point with band energies (10 atoms, 432 k-points, bands at 209 k-points): 12 s on 4 vCPUs (AMD EPYC 9R45).", "Together these used 5.3 vCPU-minutes."]}}